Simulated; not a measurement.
{"formula": "ZrFe", "space_group": "Cmcm", "property": "Bader charges", "method": {"name": "r²SCAN, with Bader's analysis of the density", "program": "our DFT code", "known_error": "In our tests on over 100 crystals, our DFT code's and VASP's mean charges of an element differed by 0.01 e in the median, and by about 0.3 e at most, in perchlorates, where our DFT code's match a calculation with all the electrons."}, "notes": ["A Bader charge is not an oxidation state: in a salt it's usually smaller, and in an alloy it also counts how the atoms share the space.", "Our own script averages the atoms' charges, and gives any maximum of the density on a bond between two like atoms of a non-metal or metalloid to those atoms.", "Electrons between the atoms, as in an electride, count as an atom's unless the density has a maximum there.", "The remaining notes are on the crystal's structure and ground state.", "r²SCAN puts the magnetic metals Cr, Fe and Co too low in energy beside many of their compounds, so one that has been made can seem unstable, most of all where that element is among its competing phases.", "r²SCAN can give a metal moments that are too large, or that the real one lacks, and can choose the wrong order."], "values": {"mean_charges_e": {"Zr": 1.23, "Fe": -1.23}, "mean_basin_volumes_Å3": {"Zr": 16.0, "Fe": 19.1}}, "structure": {"cell": {"a": 3.447, "b": 10.409, "c": 3.906}, "sites": [["Zr", "4c", 0, 0.1462, 0.25], ["Fe", "4c", 0, 0.4286, 0.25]], "relaxed_in": "r²SCAN", "starting_structure": "a guess, made by putting other elements into a known structure and scaling its cell"}, "ground_state": {"method": "r²SCAN", "program": "our DFT code", "energy_above_hull_meV_per_atom": 171, "magnetic_order": "antiferromagnetic"}, "notes_on_the_results": {"notes": ["The remaining notes are on the crystal's structure and ground state.", "Another structure of this formula, one built by analogy with a form of ZrCo, in space group Pm-3m, lies 52 meV per atom below the crystal."]}, "run_times": {"this_property": ["Our DFT code, r²SCAN single point with Bader charges (8 atoms, 616 k-points, spin-polarised): 32 s on 16 vCPUs (AMD EPYC)."]}}